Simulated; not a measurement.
{"formula": "CaZnO2", "space_group": "Pna2_1", "property": "point defect", "of": {"defect": "N on O's site", "site": ["O", "4a", 0.1031, 0.1405, 0.4508]}, "method": {"name": "HSE06 supercell at one k-point, with the atoms held where r²SCAN left them after a search in PBEsol, and corrected for its size", "program": "VASP 6.6.1, with our DFT code for the band gap and the permittivities, and pydefect 0.10.1 for the correction"}, "notes": ["Charges from +1 to −1 were calculated, in a supercell of 64 atoms whose images lie 10.3 Å apart. There, at one mean-value k-point, away from Γ, VASP relaxed twelve defect structures with PBEsol, and then, with r²SCAN, the best at each charge that the defect held. A relaxation stops, often at its first step in the second functional, once it is predicted to gain under 4 meV more in the first or 8 meV in the second, and that gain is counted. One that runs out of steps may have up to 50 meV left. The size correction (after Kumagai and Oba) uses a static permittivity of 7.2 to 11.1 by axis. Of two sites it is on the one that is lowest at a charge of −1, by 0.41 eV in PBEsol. Its other charges were started only there, and on another site its levels may differ.", "Each charge's spin was chosen at a k-point that splits degenerate levels, and in PBEsol unless another came close there, so a higher one may be the true one. Only the nearest neighbours are listed, so longer bonds may be left out.", "The remaining notes are on the crystal's structure and ground state.", "The gap in r²SCAN is typically 20 to 30% too narrow, by our tests."], "caution": "Some of these results are doubtful; see the notes after them.", "values": {"host_band_gap_eV": 3.84, "stable_charges": [1, 0, -1], "transition_levels": [{"charges": "+1/0", "above_valence_band_eV": 0.78, "below_conduction_band_eV": 3.07}, {"charges": "0/-1", "above_valence_band_eV": 2.17, "below_conduction_band_eV": 1.67}]}, "structure": {"cell": {"a": 6.136, "b": 7.158, "c": 5.151}, "sites": [["Ca", "4a", 0.1047, 0.1218, 0], ["Zn", "4a", 0.0729, 0.6293, 0.019], ["O", "4a", 0.047, 0.6073, 0.4016], ["O", "4a", 0.1031, 0.1405, 0.4508]], "relaxed_in": "r²SCAN", "starting_structure": "a calculated one from the Alexandria database"}, "ground_state": {"method": "r²SCAN", "program": "our DFT code", "energy_above_hull_meV_per_atom": 91, "magnetic_order": "none"}, "notes_on_the_results": {"notes": ["VASP then ran HSE06 on three of the defect's structures and on the perfect cell, with the atoms held. Those are the states that were stable in r²SCAN or might become so, and the hybrid hasn't tested any other charge. The valence-band top is the perfect cell's highest level, moved by r²SCAN's step from its k-point to the true top, and the gap of 3.8 eV is HSE06's by our DFT code.", "As the Fermi level rises through the gap, the defect's charge goes from +1 to 0, then −1. (+1/0) lies 0.78 eV above the valence-band top and 3.07 eV below the conduction-band bottom. (0/−1) lies 2.17 eV above the valence-band top and 1.67 eV below the conduction-band bottom.", "Counting from the valence-band top, the study from r²SCAN's energies, in the same gap, has (+1/0) at 1.01 eV; (0/−1) at 2.20 eV.", "At a charge of −1, it has 2 Zn at 1.93 Å and 3 Ca at 2.27 to 2.59 Å, where O had 2 Zn at 2.01 Å and 3 Ca at 2.28 to 2.83 Å. At a charge of 0, with one unpaired electron and 81% of the atoms' spin on one N, it has 2 Zn at 1.96 Å and 3 Ca at 2.41 to 2.99 Å, where O had 2 Zn at 2.01 Å and 3 Ca at 2.28 to 2.83 Å. At a charge of +1, with two unpaired electrons and 71% of the atoms' spin on one N, it has 2 Zn at 1.97 Å and 2 Ca at 2.56 Å, where O had 2 Zn at 2.01 Å and 3 Ca at 2.28 to 2.83 Å (of which 1 Ca is now 3.05 Å away), and lies 0.3 Å off the site.", "HSE06 often makes so wide a gap too narrow, by a few tenths of an eV or, in the widest, by over 2 eV, so levels may lie further from one edge or both than is given, and one just inside the true gap may be missed.", "The remaining notes are on the crystal's structure and ground state.", "Another structure of this formula, one built by analogy with a form of SrZnO₂, in space group Pnma, lies 57 meV per atom below the crystal."], "on_the_method": {"known_error": "Only two deep acceptors' levels were checked, which were 0.06 and 0.13 eV deeper than measured."}}, "run_times": {"this_property": ["Our DFT code, r²SCAN single point (16 atoms, 48 k-points): 12 s on 4 vCPUs (AMD EPYC).", "Our DFT code, HSE06 single point with band energies (16 atoms, 54 k-points, bands at 1 k-point): 81 s on 16 vCPUs (AMD EPYC).", "Our DFT code, r²SCAN single point with band energies (16 atoms, 96 k-points, bands at 4 k-points): 17 s on 4 vCPUs (AMD EPYC).", "Our DFT code, r²SCAN DFPT Γ-point phonons, permittivity and Born charges with their ground state (16 atoms, 72 k-points, further k-points of its own for the field's response): 51 s on 16 vCPUs (AMD EPYC).", "pydefect, finite-size charge corrections, 13 runs: 2 to 3 s each on 4 vCPUs, summing to 28 s.", "Its runs, timed or not, include those on the perfect crystal, and the semilocal search for the defect's structures."]}}